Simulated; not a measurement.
{"material": "amorphous Zr₅₄Hf₄₆ oxide", "family": "amorphous high-κ oxides", "design": {"base": "Hf", "second": "Zr", "second_percent": 54, "third": null, "third_percent": 0, "fourth": null, "fourth_percent": 0, "nitrogen": 0}, "nominal_atomic_percent": {"Hf": 15.33, "O": 66.67, "Zr": 18.0}, "method": "One cell of this glass, which learned potentials quenched from the melt and DFT then relaxed. One cell's values scatter about the glass's. Springs kept the hot anions from pairing. So fast a quench leaves more disorder than a real glass has, and the composition may really crystallise or unmix. VASP then calculated the cells in r²SCAN+rVV10 at one k-point, without spin. A learned potential proposes how the ions follow a strain or a field, and directions in which it slides are pinned. That can leave one cell's modulus a fifth too high. The moduli are Voigt's averages, an upper bound. Neighbours are counted within 1.32 times the cation's usual distance to its three nearest anions, and their means are over the cations. The mean bond length averages each kind of bond's median. The formation energy is from the elements' crystals and molecules, with no correction. The electrons' responses are plain r²SCAN's. The spectrum is of independent electrons on a finer mesh, with the empty bands raised by HSE06's shift. Tauc's line is fitted where α is 30,000 to 200,000 per cm, and no gap is given where it ends well below the cells' lowest transitions. The index is at 633 nm, from ε∞ in a finite field, with that spectrum's dispersion.", "check_against_measurements": {"summary": "Against measurements on dense films and bulk glasses of oxides and oxynitrides, this method's mean error, and its root-mean-square error in a change, were: density 1% low and 5% (45 cases); Young's modulus 18% low and 21% (29 cases); index 1% high and 3% (34 cases); dielectric constant κ 3% low and 37% (76 cases); Tauc gap 13% low and 23% (31 cases, and 1 with no value). Over amorphous materials of all sorts, they were 1% high and 2% for 50 bond lengths, and 1% high and 13% for 53 coordination numbers. No formation energy or thermal conductivity was compared.", "properties": {"density": {"bar": "met", "least_change_taken_as_resolved": "12%"}, "Young's modulus": {"bar": "missed, with an error in a change of 21% (23% among films), against a bar of 11% and 64% for predicting no change", "least_change_taken_as_resolved": "26%"}, "refractive index": {"bar": "missed, with an error in a change of 4.1% among films, against a bar of 3.5% and 19% for predicting no change", "least_change_taken_as_resolved": "7%"}, "dielectric constant κ": {"bar": "missed, with an error in a change of 37% (45% among films), against a bar of 15% and 90% for predicting no change", "least_change_taken_as_resolved": "57%"}, "Tauc gap": {"bar": "missed, with an error in a change of 23%, against a bar of 9% and 39% for predicting no change", "least_change_taken_as_resolved": "26%"}, "mean bond length": {"bar": "missed, with an error in a change of 2.7% among films, against a bar of 2% and 22% for predicting no change", "least_change_taken_as_resolved": "4%"}, "mean coordination number": {"bar": "missed, with an error in a change of 13% (15% among films), against a bar of 10% and 69% for predicting no change", "least_change_taken_as_resolved": "17%"}}}, "known_limit": "In the comparison with measurements, five of nine films with much La or Zr had a calculated κ of 1.6 to 1.8 times the measured one, though two of LaLuO₃ had a third too little. So a rise in κ that comes from adding either may not be real.", "atoms_in_the_cell": {"Hf": 15, "O": 66, "Zr": 18}, "density_g_per_cm3": 6.774, "youngs_modulus_gpa": 111.423, "mean_coordination": 6.121, "mean_bond_length_angstrom": 2.104, "formation_energy_ev_per_atom": -3.649, "static_dielectric_constant": 18.348, "refractive_index": 2.077, "tauc_gap_ev": 5.338, "bulk_modulus_gpa": 101.8, "shear_modulus_gpa": 42.283, "electronic_dielectric_constant": 4.178, "hse06_gap_between_levels_at_gamma_ev": 5.276, "failures": [], "structure_from_the_learned_potential": {"cubic_cell_side_angstrom": 10.962, "positions_angstrom": {"Hf": [[0.535, 3.196, 5.376], [2.065, 3.537, 8.505], [3.236, 5.307, 3.935], [3.506, 9.027, 9.961], [7.72, 6.804, 2.698], [7.583, 9.236, 7.17], [6.508, 3.844, 8.551], [7.871, 2.608, 5.379], [8.435, 10.734, 3.825], [0.83, 0.353, 9.779], [5.106, 0.698, 3.304], [5.676, 7.001, 8.577], [10.214, 2.217, 2.294], [5.122, 6.752, 0.988], [2.128, 7.904, 2.307]], "O": [[1.554, 6.637, 3.947], [8.297, 9.897, 10.907], [0.306, 9.663, 10.688], [7.615, 7.845, 8.776], [4.868, 8.855, 8.615], [7.101, 6.806, 4.56], [7.385, 4.177, 4.21], [0.731, 4.367, 7.265], [8.428, 1.984, 3.426], [6.019, 1.61, 4.816], [2.922, 0.045, 10.091], [9.761, 0.946, 9.942], [4.431, 6.674, 4.992], [9.567, 3.667, 5.984], [5.96, 7.983, 2.646], [10.025, 7.059, 0.416], [7.265, 9.616, 5.17], [2.4, 3.899, 5.196], [8.555, 2.55, 0.852], [8.386, 8.804, 2.472], [0.775, 1.704, 6.633], [1.137, 1.735, 1.443], [6.136, 5.309, 1.995], [0.385, 1.435, 4.102], [8.183, 2.675, 8.827], [9.552, 9.452, 7.139], [3.594, 2.739, 7.552], [0.698, 10.503, 8.035], [4.732, 8.82, 0.632], [5.168, 5.307, 7.602], [10.756, 3.804, 0.879], [4.565, 9.934, 4.112], [5.972, 0.064, 10.857], [9.844, 0.155, 2.153], [3.686, 0.656, 1.798], [2.214, 8.09, 0.366], [10.08, 9.774, 4.43], [1.778, 5.05, 9.821], [6.785, 5.441, 9.77], [4.362, 6.715, 10.119], [3.676, 6.615, 2.349], [5.89, 2.353, 9.748], [7.161, 7.382, 0.566], [5.647, 2.32, 1.776], [9.536, 6.563, 3.738], [7.804, 5.316, 7.164], [1.328, 5.858, 1.244], [1.943, 9.719, 3.07], [1.026, 9.143, 5.871], [10.349, 7.084, 8.85], [4.85, 4.244, 4.641], [10.801, 3.888, 3.436], [7.169, 10.884, 8.114], [6.314, 3.225, 6.611], [0.786, 2.471, 9.592], [3.239, 2.98, 10.444], [2.923, 3.979, 2.403], [0.105, 8.041, 2.383], [3.369, 1.418, 4.369], [1.959, 7.992, 8.851], [10.578, 6.915, 6.291], [9.533, 4.861, 9.342], [6.785, 10.81, 2.59], [8.922, 0.821, 5.645], [6.152, 7.738, 6.661], [8.612, 5.172, 1.693]], "Zr": [[10.787, 0.013, 6.087], [6.186, 5.457, 5.715], [6.659, 9.439, 1.09], [0.381, 8.443, 7.657], [2.021, 0.682, 3.0], [10.529, 5.596, 2.255], [1.905, 3.794, 0.785], [9.919, 9.38, 1.142], [7.598, 0.773, 9.777], [5.57, 8.348, 4.658], [4.284, 2.678, 5.702], [8.512, 6.588, 10.073], [9.748, 3.003, 10.145], [10.91, 7.927, 4.52], [0.956, 6.824, 10.325], [9.805, 5.315, 7.283], [7.177, 3.568, 2.226], [4.518, 1.525, 0.1]]}}, "structure_relaxed_by_dft": {"cubic_cell_side_angstrom": 10.963, "positions_angstrom": {"Hf": [[0.534, 3.201, 5.367], [2.075, 3.549, 8.502], [3.247, 5.297, 3.936], [3.517, 9.0, 9.953], [7.725, 6.793, 2.703], [7.565, 9.246, 7.183], [6.495, 3.838, 8.557], [7.875, 2.618, 5.384], [8.426, 10.731, 3.833], [0.83, 0.358, 9.8], [5.105, 0.715, 3.29], [5.691, 7.003, 8.573], [10.208, 2.213, 2.295], [5.132, 6.75, 0.988], [2.146, 7.903, 2.308]], "O": [[1.569, 6.629, 3.947], [8.304, 9.908, 10.922], [0.301, 9.665, 10.703], [7.623, 7.862, 8.778], [4.914, 8.874, 8.628], [7.092, 6.811, 4.556], [7.383, 4.184, 4.219], [0.733, 4.369, 7.249], [8.431, 2.0, 3.426], [6.028, 1.619, 4.808], [2.921, 0.027, 10.093], [9.768, 0.954, 9.954], [4.422, 6.672, 4.987], [9.571, 3.673, 5.982], [5.959, 7.975, 2.638], [10.02, 7.053, 0.432], [7.25, 9.621, 5.179], [2.409, 3.896, 5.2], [8.547, 2.54, 0.842], [8.376, 8.802, 2.476], [0.787, 1.703, 6.623], [1.112, 1.715, 1.42], [6.134, 5.297, 1.998], [0.38, 1.441, 4.096], [8.188, 2.684, 8.826], [9.533, 9.444, 7.129], [3.619, 2.757, 7.567], [0.665, 10.514, 8.049], [4.732, 8.812, 0.637], [5.167, 5.304, 7.607], [10.756, 3.805, 0.88], [4.571, 9.934, 4.073], [5.962, 0.055, 10.861], [9.842, 0.154, 2.167], [3.675, 0.66, 1.791], [2.213, 8.094, 0.369], [10.063, 9.757, 4.431], [1.768, 5.057, 9.821], [6.783, 5.451, 9.761], [4.352, 6.747, 10.109], [3.684, 6.598, 2.343], [5.9, 2.356, 9.771], [7.162, 7.376, 0.568], [5.646, 2.305, 1.77], [9.54, 6.573, 3.731], [7.803, 5.323, 7.176], [1.334, 5.865, 1.247], [1.927, 9.718, 3.078], [1.028, 9.16, 5.879], [10.347, 7.094, 8.858], [4.856, 4.237, 4.638], [10.815, 3.885, 3.434], [7.184, 10.905, 8.132], [6.325, 3.232, 6.615], [0.79, 2.469, 9.579], [3.234, 2.977, 10.428], [2.919, 3.958, 2.396], [0.122, 8.03, 2.387], [3.376, 1.423, 4.354], [1.959, 8.003, 8.853], [10.584, 6.922, 6.296], [9.537, 4.869, 9.348], [6.792, 10.822, 2.587], [8.923, 0.831, 5.63], [6.147, 7.726, 6.66], [8.613, 5.155, 1.706]], "Zr": [[10.789, 0.015, 6.083], [6.185, 5.463, 5.72], [6.658, 9.439, 1.097], [0.369, 8.461, 7.668], [2.017, 0.685, 2.995], [10.533, 5.595, 2.258], [1.903, 3.794, 0.772], [9.922, 9.372, 1.168], [7.603, 0.788, 9.805], [5.564, 8.349, 4.655], [4.292, 2.668, 5.705], [8.516, 6.598, 10.071], [9.757, 3.008, 10.144], [10.937, 7.929, 4.527], [0.954, 6.831, 10.333], [9.811, 5.317, 7.29], [7.168, 3.554, 2.229], [4.496, 1.492, 0.074]]}}, "run_times": ["melt and quench on the learned potential PET-MAD-S 1.6 (with VASP's single points, to correct its pressure), 6 runs (99 to 102 atoms): 7,047 to 10,570 s each on 4 vCPUs (AMD EPYC).", "r²SCAN+rVV10 relaxation in VASP, 6 runs (99 to 102 atoms): 249 to 470 s each on 16 vCPUs (AMD EPYC, Intel Xeon).", "r²SCAN response to a field in VASP, 4 runs (99 to 102 atoms): 1,124 to 2,109 s each on 16 vCPUs (AMD EPYC, Intel Xeon).", "r²SCAN+rVV10 force constants in VASP, 4 runs (99 to 102 atoms): 477 to 1,053 s each on 16 vCPUs (AMD EPYC, Intel Xeon).", "r²SCAN+rVV10 elastic constants in VASP, 6 runs (99 to 102 atoms): 745 to 2,240 s each on 16 vCPUs (AMD EPYC, Intel Xeon).", "HSE06 levels in VASP, 4 runs (99 to 102 atoms): 198 to 410 s each on 16 vCPUs (AMD EPYC).", "r²SCAN optical spectrum in VASP, 4 runs (99 to 102 atoms): 616 to 945 s each on 16 vCPUs (AMD EPYC)."]}